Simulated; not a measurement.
{"formula": "Sr2AlUS6", "space_group": "P2_1/c", "property": "magnetic ground state among collinear orders", "method": {"name": "r²SCAN", "program": "dft", "known_error": "On compounds of Ce, Yb and the actinides in our tests, it told rightly whether a magnet has a net moment or is an antiferromagnet in 29 of 41, and gave moments to 30 of 43 that have no magnetic order. Its competing phases and elements may have used any of our builds. Put on one zero, their energies agreed within 0.13 meV per atom in nine of ten, but about one magnetic run in fifty ended in another state."}, "notes": ["The moments are spins alone, and a site's is that within a sphere whose radius is about 0.4 of its atom's shortest bond.", "A label such as S1 counts that element's sites, in the structure's order.", "The values with spin–orbit coupling rest on a further run, with no atom moved and the spins started along c. All the others leave it out. A small change in an actinide's spin doesn't show that the coupling matters little.", "A partly filled 5f shell has several states in r²SCAN, and a calculation can end in one that is up to 0.1 eV per atom above the lowest, with another gap and another ranking of the magnetic orders.", "The moments on uranium are the spins alone, without the orbital moment, which opposes the spin and is usually as large or larger. The real moments on uranium, and their order, may be quite different, or they may vanish.", "r²SCAN puts the filled 5f levels of uranium too high and the empty ones too low, so the real gap may be much wider than r²SCAN's.", "With spin–orbit coupling a gap in r²SCAN is usually too narrow, so it needn't be nearer the real one than the gap without."], "caution": "Some of these results are doubtful; see the notes after them.", "values": {"magnetic_order": "antiferromagnetic", "kind_of_order_is_decided_in_this_method": true, "net_moment_μB_per_formula_unit": 0.0, "site_moments_μB": {"U": [1.18, -1.18], "S1": [0.04, -0.04], "S2": [0.03, -0.03]}, "with_spin_orbit": {"sizes_of_spin_moments_μB": {"U": 1.07}}, "without_it_on_the_same_k_points": {"sizes_of_spin_moments_μB": {"U": 1.18}}, "list_of_orders": [{"order": "the ground state's order (spins opposed in none of the U–U pairs at 6.77 Å, all at 6.87 Å and none at 7.05 Å)", "energy_meV_per_magnetic_atom": -3.4}, {"order": "spins opposed in all of the U–U pairs at 6.77 Å, half at 6.87 Å and all at 7.05 Å", "energy_meV_per_magnetic_atom": -3.3}, {"order": "spins opposed in none of the U–U pairs at 6.77 Å, half at 6.87 Å and all at 7.05 Å", "energy_meV_per_magnetic_atom": -2.7}, {"order": "spins opposed in all of the U–U pairs at 6.77 Å, all at 6.87 Å and none at 7.05 Å", "energy_meV_per_magnetic_atom": -2.3}, {"order": "parallel spins", "energy_meV_per_magnetic_atom": 0}]}, "structure": {"cell": {"a": 6.769, "b": 7.055, "c": 11.795, "beta": 124.49}, "sites": [["Sr", "4e", 0.2263, 0.0699, 0.7469], ["Al", "2a", 0, 0, 0], ["U", "2d", 0.5, 0, 0.5], ["S", "4e", 0.1463, 0.21, 0.4555], ["S", "4e", 0.2483, 0.6928, 0.4562], ["S", "4e", 0.3267, 0.0154, 0.2399]], "relaxed_in": "r²SCAN", "starting_structure": "a calculated one from the Alexandria database"}, "ground_state": {"method": "r²SCAN", "program": "dft", "energy_above_hull_meV_per_atom": 46}, "notes_on_the_results": {"notes": ["By their coarse meshes of k-points, the list's energies can be several meV off.", "Spins are parallel out to 6.77 Å, and opposed in all of the U–U pairs at 6.87 Å and in all at 6.92 Å. The spins form alternating (001) layers, 4.9 Å apart. With its spins parallel, the net moment is 1.00 μB per formula unit, which counts the spin outside the spheres too.", "This is the lowest state found from nine collinear starts. The list's distances and energies, per U, are from rougher runs with fewer k-points, on the structure relaxed from parallel spins. With the full k-points, and relaxed only where that promised a gain, this state lies 3.4 meV per U below parallel spins. Relaxing this order promised next to no gain, so its structure is the one to which the parallel start relaxed. The list leaves out further states, from −2.2 up."]}}